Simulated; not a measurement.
{"material": "Cu₁₀Sn₃ with Pb on 1 of 6 Sn sites", "family": "alloyed compounds of solder joints and wire bonds", "design": {"compound": "Cu10Sn3", "pad_additive": "none", "pad_percent": 40, "solder_additive": "Pb", "solder_percent": 20}, "formula": "Cu20Sn5Pb", "started_from": "a measured structure of the plain compound (Brandon et al., Acta Crystallographica B 31, 774, 1975; Crystallography Open Database 2106488)", "space_group_of_that_start": "P6_3", "method": "r²SCAN, at 0 K, with the cell and atoms relaxed and without spin–orbit coupling", "check_against_measurements": {"summary": "For plain compounds the change of volume passed its check against diffraction, where differences between two missed by 1.6 percentage points (root mean square, 106 crystals), or 2.1 for those of Fe and Co (19). So did an additive's effect on it in alloys without Fe or Co, missing by 0.8 in 10 series. The heat was compared with calorimetry on 52 crystals, and on 11 additions, whose effects it missed by 3.7 kJ for each mole of atoms, against a bar of 2.5, and the energy above rivals is unchecked.", "properties": {"change of volume": {"bar": "missed, with an error in an additive's effect of 1.01 percentage points in alloys with Fe or Co, the only ones that missed, against a bar of 1 and 1.7 for predicting no change", "least_change_taken_as_resolved": "2.2 percentage points"}, "heat of reaction": {"bar": "missed, with an error in a change of 11 kJ for each mole of atoms, against a bar of 8 and 27 for predicting no change", "least_change_taken_as_resolved": "11.1 kJ/mol of atoms"}}}, "warnings": "The compound is in the lowest of the ordered structures that were tried, which isn't always the one that is known, and it may form only when hot or under pressure. Most measured compounds of Cu, Ni, Fe and Co give out more heat than is calculated, so a positive heat needn't mean that one doesn't form. The rivals are the elements and a list of binary compounds, calculated in the same way, with no solid solutions or ternary compounds. Phonons aren't tested.", "volume_change_on_forming_from_the_solid_elements_percent": -8.38, "heat_of_formation_kJ_per_mole_of_atoms": 3.53, "energy_above_its_rivals_kJ_per_mole_of_atoms": 5.45, "rivals_lowest_mixture_by_shares_of_the_atoms": {"Cu": 0.577, "Pb": 0.038, "CuSn": 0.385}, "largest_move_of_an_atom_on_relaxing_angstrom": 0.26, "largest_strain_of_the_cells_shape_percent": 0.7, "passes_the_test_of_stability": true, "test_of_stability": "On relaxing, no atom moves by over 0.6 Å and the cell's shape strains by at most 12%. The crystal also lies at most 5 kJ for each mole of atoms above its rivals, or, if the compound without additives already lies above its own rivals, at most 5 kJ more than that.", "volume_cubic_angstrom_per_atom": 14.018, "density_g_per_cm3": 9.439, "structure_before_relaxing": {"cell_angstrom": [[7.3253, 0.0, 0.0], [-3.6626, 6.3439, 0.0], [0.0, 0.0, 7.8589]], "symbols": ["Cu", "Cu", "Cu", "Cu", "Cu", "Cu", "Cu", "Cu", "Cu", "Cu", "Cu", "Cu", "Cu", "Cu", "Cu", "Cu", "Cu", "Cu", "Cu", "Cu", "Pb", "Sn", "Sn", "Sn", "Sn", "Sn"], "fractional_positions": [[0.0, 0.0, 0.0], [0.0, 0.0, 0.5], [0.33333, 0.66667, 0.0677], [0.66667, 0.33333, 0.5677], [0.33333, 0.66667, 0.404], [0.66667, 0.33333, 0.904], [0.33333, 0.66667, 0.7327], [0.66667, 0.33333, 0.2327], [0.0179, 0.3528, 0.5622], [0.6651, 0.0179, 0.0622], [0.6472, 0.6651, 0.5622], [0.9821, 0.6472, 0.0622], [0.3349, 0.9821, 0.5622], [0.3528, 0.3349, 0.0622], [0.035, 0.3574, 0.8946], [0.6776, 0.035, 0.3946], [0.6426, 0.6776, 0.8946], [0.965, 0.6426, 0.3946], [0.3224, 0.965, 0.8946], [0.3574, 0.3224, 0.3946], [0.02, 0.32, 0.2277], [0.7, 0.02, 0.7277], [0.68, 0.7, 0.2277], [0.98, 0.68, 0.7277], [0.3, 0.98, 0.2277], [0.32, 0.3, 0.7277]]}, "structure_after_relaxing": {"cell_angstrom": [[7.3066, 0.0194, 0.0], [-3.6365, 6.2979, 0.0003], [0.0, 0.0003, 7.9081]], "symbols": ["Cu", "Cu", "Cu", "Cu", "Cu", "Cu", "Cu", "Cu", "Cu", "Cu", "Cu", "Cu", "Cu", "Cu", "Cu", "Cu", "Cu", "Cu", "Cu", "Cu", "Pb", "Sn", "Sn", "Sn", "Sn", "Sn"], "fractional_positions": [[-0.00041, 0.0, -0.03254], [-0.00041, 0.00028, 0.49543], [0.33158, 0.66613, 0.05482], [0.67061, 0.33427, 0.55807], [0.33143, 0.66611, 0.40792], [0.67074, 0.33426, 0.90476], [0.33628, 0.67127, 0.73137], [0.66475, 0.33137, 0.23139], [0.02913, 0.362, 0.56915], [0.66309, 0.02103, 0.06283], [0.6424, 0.67045, 0.56471], [0.96986, 0.64657, 0.06459], [0.33041, 0.97509, 0.56503], [0.36337, 0.32742, 0.06174], [0.02927, 0.3618, 0.89379], [0.66292, 0.02096, 0.39994], [0.64237, 0.67029, 0.8979], [0.96975, 0.64677, 0.39822], [0.33059, 0.97512, 0.8976], [0.36346, 0.32754, 0.40089], [0.02252, 0.30706, 0.23146], [0.70689, 0.02435, 0.73138], [0.67747, 0.70188, 0.23131], [0.9788, 0.68455, 0.7314], [0.29225, 0.9744, 0.23131], [0.32087, 0.29905, 0.73132]]}, "additives_sites": "One ordered arrangement, the lowest that the learned potential PET-MAD found on relaxing candidates. It also gave the starting volume.", "unused_percentage": "Where the design's additive is \"none\", nothing is added, and the percentage beside it has no effect.", "run_times": ["search of arrangements with the learned potential PET-MAD (26 atoms): 13 s on 16 vCPUs (Intel Xeon).", "r²SCAN relaxation of the cell (26 atoms): 1,307 s on 16 vCPUs (Intel Xeon).", "r²SCAN relaxation of the cell (26 atoms): 634 s on 60 vCPUs (Intel Xeon).", "r²SCAN bands in the DFT code (26 atoms): 182 s on 60 vCPUs (Intel Xeon)."]}